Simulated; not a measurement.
{"formula": "CrN", "space_group": "Fm-3m", "property": "core-level shift in X-ray photoemission", "of": {"line": "N 1s", "reference": "TiN, in space group 225"}, "method": {"name": "r²SCAN without spin–orbit coupling, with a core electron taken out of one atom in a supercell of 96 atoms, and the valence electrons relaxed (ΔSCF). Our own script subtracts the reference crystal's result", "program": "VASP 6.6.1, with our DFT code and pydefect 0.10.1 for a charged supercell's images", "known_error": "Our only tests on magnets were ten lines of Fe, Co, Ni, NiO, Co₃Sn₂S₂, CuBi₂O₄ and VN (to which r²SCAN gives moments), of which divalent Cu's lay 1.5 eV below the measured one, and the others from 0.7 below to 0.4 above, while in ionic oxides without moments most lines were about 1 eV too high."}, "notes": ["The spins were started in the crystal's antiferromagnetic order. The reference, TiN, is calculated with no moments allowed, so any shift includes what the moments themselves do.", "The hole leaves the supercell charged. The screening part includes a correction of +0.11 eV for its periodic images, with the electrons' permittivity of 19.3 to 21.4 that our DFT code gives in PBEsol+U.", "Counted from the valence band's top, as the known error's measurements of such crystals are too, a shift tells as much of that top as of the atom's charge. Counted from the Fermi level, as most spectra are, the line would lie higher by up to that top's real distance from the conduction band. The top is r²SCAN's, whose error differs between kinds of state, so a small shift between two crystals with unlike tops may be the functional's.", "A positive shift is a higher binding energy than the reference's. The initial-state part is from the level's depth in the ground state, and the screening part is positive where the hole is screened less well than in the reference. Satellites, vibrations and surfaces are left out.", "The level's depth is from the crystal's own cell, and the screening part from two runs of the supercell with the same settings, with the hole and without. There the hole's atom is a species of its own, and the others may have softer PAW files.", "The reference was calculated at its measured structure.", "The remaining notes are on the crystal's structure and ground state.", "r²SCAN can choose the wrong magnetic order, or give one to a crystal that really has none."], "caution": "The crystal's structure or ground state is in some doubt; see the notes after the results.", "values": {"binding_energy_from_the_valence_band_top_eV": 396.31, "binding_energy_shift_eV": -0.86, "initial_state_part_eV": -1.06, "screening_part_eV": 0.2, "counted_from": "the valence band's top", "reference_counted_from": "the Fermi level"}, "structure": {"cell": {"a": 4.142}, "sites": [["Cr", "4a", 0, 0, 0], ["N", "4b", 0.5, 0.5, 0.5]], "relaxed_in": "r²SCAN", "starting_structure": "a measured one from the Crystallography Open Database"}, "ground_state": {"method": "r²SCAN", "program": "our DFT code", "energy_above_hull_meV_per_atom": 0, "magnetic_order": "antiferromagnetic"}, "notes_on_the_results": {"notes": ["The remaining notes are on the crystal's structure and ground state.", "In its magnetic order, a distortion strains the crystal by up to 1.7% and shifts atoms by up to 0.08 Å, which is averaged out in the structure that is given.", "Calculated moments can open a gap as narrow as this crystal's in one that is really a metal, as r²SCAN's do in TaSe₂, though a real gap may also be wider."]}, "run_times": {"this_property": ["Our DFT code, PBEsol+U DFPT permittivity and Born charges with their ground state (8 atoms, 420 k-points, 2,520-point non-uniform k-mesh for the field's response in a reduced basis, spin-polarised): 4.8 min on 16 vCPUs (AMD EPYC).", "pydefect, image-charge correction: 2 s on 4 vCPUs (AMD EPYC).", "Its runs, timed or not, include those on its reference."]}}